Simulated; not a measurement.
{"series": "Wet etching of GaCl₂(H₂O)–AsH₂, with 3 further water molecules", "what_changes": "the etchant", "about": "These values are gathered from the members' own records, and the series may have further members that aren't given here. A pair of members is compared in the methods that have both. The methods disagree on it if two put it in opposite orders, each by more than any stated margin, and it's otherwise too close to tell if one is within that margin. Signs are counted likewise. A percentage is null where the mean size is within the margin. Agreement between methods doesn't show that they're right.", "quantities": [{"quantity": "the free-energy barrier at 25 °C, in kJ/mol, as the largest rise from the separate reactants, their complex or an intermediate", "methods_and_checks": ["Each cluster is a free molecule, whose name gives the bond that breaks after a dash, or as atoms 1 and 2 of its SMILES, and one step's rate isn't a film's etch rate. The functionals' values are def2-TZVPD single points by PySCF 2.15.1, in SMD water unless another continuum is named, on B3LYP-D4's structures, which a learned potential proposed, and with B3LYP-D4's vibrations. Any CCSD(T) is Psi4 1.11's DLPNO, with MP2's correction to the basis limit and ωB97M-V's solvation. The separate reactants are the cluster alone, and the etchant with its waters, each at 1 mol/L but for water, which is pure. Every method's barrier is along the path whose top is the lowest found by ωB97M-V, though it may start from a minimum beside that path, and every method's highest free energy is on that same path, which needn't be the lowest by the other methods. These calculations missed their check against measurements. ωB97M-V's barriers are 13 kJ/mol (17%) off on average for molecules in water, and order 49 of 53 clearly different pairs rightly, but its differences are about as far off as the measured ones are large. Against films' etch rates it's 27 kJ/mol (30%) off for Si, Ge and their compounds, and 44 (54%) too low for metals' oxides. It orders only 24 of 35 clear pairs of films rightly, and wrongly makes nitride faster than silica in dilute HF, and Ge slower than Si in H₂O₂.", "A metal starts with at most four neighbours here, fewer than it has in many solids, and so may react far more easily than its film. Its levels include its uptake of water, which is taken to be fast, so they aren't like for like with a nonmetal's. It can take up only the case's own few waters, which it shares with any second metal, so it may still have too few.", {"for": ["OH⁻", "H₃O⁺ (hydrolysis)"], "about": "Water's own path also runs in such a bath, so a barrier above water's doesn't mean that this etchant slows the step."}, {"for": ["HCl", "HBr"], "about": "The etchant's parts start together, and the cost of bringing them together from a dilute bath is left out."}, {"for": ["H₂O₂, as an oxidant"], "about": "In our oxidations by peroxides, ωB97M-V is on average 14 kJ/mol (about 12% of the barrier) above CCSD(T) at 100 highest saddles whose O–O is over 1.7 Å, by up to 49, but on average level with it at 292 shorter ones. So a barrier with a long O–O is probably too high, and its choice between two mechanisms with unlike O–O lengths is unreliable."}, {"for": ["H₂O₂, as an oxidant", "Br₂, as an oxidant"], "about": "The products' complex is the lowest oxidised form that was found, which may lie further steps beyond the last saddle."}], "members": [{"member": "water", "note": "Hydrolysis.", "ωB97M-V": 68.1, "PBE0-D3(BJ)": 58.0, "r²SCAN-D4": 53.0, "LC-ωPBE-D3(BJ)": 53.0, "ωB97M-V in C-PCM": 78.1}, {"member": "OH⁻", "note": "Hydrolysis.", "ωB97M-V": 106.2, "PBE0-D3(BJ)": 106.3, "r²SCAN-D4": 101.5, "LC-ωPBE-D3(BJ)": 108.5, "ωB97M-V in C-PCM": 96.1}, {"member": "H₃O⁺ (hydrolysis)", "note": "Hydrolysis.", "ωB97M-V": 66.6, "PBE0-D3(BJ)": 50.5, "r²SCAN-D4": 49.8, "LC-ωPBE-D3(BJ)": 51.1, "ωB97M-V in C-PCM": 75.8}, {"member": "HF", "note": "Binding first.", "ωB97M-V": 50.1, "PBE0-D3(BJ)": 41.5, "r²SCAN-D4": 39.0, "LC-ωPBE-D3(BJ)": 35.7, "ωB97M-V in C-PCM": 59.3}, {"member": "H₃PO₄", "note": "Binding first.", "ωB97M-V": 58.3, "PBE0-D3(BJ)": 52.9, "r²SCAN-D4": 48.8, "LC-ωPBE-D3(BJ)": 46.0, "ωB97M-V in C-PCM": 76.9}, {"member": "HCl", "note": "Binding first. Its zero leaves out the coming together of Cl⁻ and H₃O⁺ from a dilute bath, whose free energy is +22 kJ/mol by ωB97M-V at 1 mol/L, from three waters round each. Its record lists a doubt.", "ωB97M-V": 49.2, "ωB97M-V in C-PCM": 53.3}, {"member": "HBr", "note": "Binding first. Its zero leaves out the coming together of Br⁻ and H₃O⁺ from a dilute bath, whose free energy is +25 kJ/mol by ωB97M-V at 1 mol/L, from three waters round each.", "ωB97M-V": 44.9, "ωB97M-V in C-PCM": 48.7}, {"member": "H₂O₂, as an oxidant", "note": "Oxidation in several steps. Its record lists a doubt.", "ωB97M-V": 106.3, "PBE0-D3(BJ)": 76.1, "r²SCAN-D4": 43.2, "LC-ωPBE-D3(BJ)": 120.0, "ωB97M-V in C-PCM": 101.0}, {"member": "Br₂, as an oxidant", "note": "Oxidation in several steps.", "ωB97M-V": 9.4, "PBE0-D3(BJ)": 5.8, "r²SCAN-D4": 11.0, "LC-ωPBE-D3(BJ)": 1.3, "ωB97M-V in C-PCM": 2.7}]}, {"quantity": "the path's highest free energy above the separate reactants at 25 °C, in kJ/mol", "methods_and_checks": ["Each cluster is a free molecule, whose name gives the bond that breaks after a dash, or as atoms 1 and 2 of its SMILES, and one step's rate isn't a film's etch rate. The functionals' values are def2-TZVPD single points by PySCF 2.15.1, in SMD water unless another continuum is named, on B3LYP-D4's structures, which a learned potential proposed, and with B3LYP-D4's vibrations. Any CCSD(T) is Psi4 1.11's DLPNO, with MP2's correction to the basis limit and ωB97M-V's solvation. The separate reactants are the cluster alone, and the etchant with its waters, each at 1 mol/L but for water, which is pure. Every method's barrier is along the path whose top is the lowest found by ωB97M-V, though it may start from a minimum beside that path, and every method's highest free energy is on that same path, which needn't be the lowest by the other methods. These calculations missed their check against measurements. ωB97M-V's barriers are 13 kJ/mol (17%) off on average for molecules in water, and order 49 of 53 clearly different pairs rightly, but its differences are about as far off as the measured ones are large. Against films' etch rates it's 27 kJ/mol (30%) off for Si, Ge and their compounds, and 44 (54%) too low for metals' oxides. It orders only 24 of 35 clear pairs of films rightly, and wrongly makes nitride faster than silica in dilute HF, and Ge slower than Si in H₂O₂.", "A metal starts with at most four neighbours here, fewer than it has in many solids, and so may react far more easily than its film. Its levels include its uptake of water, which is taken to be fast, so they aren't like for like with a nonmetal's. It can take up only the case's own few waters, which it shares with any second metal, so it may still have too few.", {"for": ["OH⁻", "H₃O⁺ (hydrolysis)"], "about": "Water's own path also runs in such a bath, so a barrier above water's doesn't mean that this etchant slows the step."}, {"for": ["HCl", "HBr"], "about": "The etchant's parts start together, and the cost of bringing them together from a dilute bath is left out."}, {"for": ["H₂O₂, as an oxidant"], "about": "In our oxidations by peroxides, ωB97M-V is on average 14 kJ/mol (about 12% of the barrier) above CCSD(T) at 100 highest saddles whose O–O is over 1.7 Å, by up to 49, but on average level with it at 292 shorter ones. So a barrier with a long O–O is probably too high, and its choice between two mechanisms with unlike O–O lengths is unreliable."}, {"for": ["H₂O₂, as an oxidant", "Br₂, as an oxidant"], "about": "The products' complex is the lowest oxidised form that was found, which may lie further steps beyond the last saddle."}], "members": [{"member": "water", "ωB97M-V": 66.0, "PBE0-D3(BJ)": 47.6, "LC-ωPBE-D3(BJ)": 45.9, "ωB97M-V in C-PCM": 70.8}, {"member": "OH⁻", "ωB97M-V": 45.0, "PBE0-D3(BJ)": 45.0, "r²SCAN-D4": 39.6, "LC-ωPBE-D3(BJ)": 48.7, "ωB97M-V in C-PCM": 17.5}, {"member": "H₃O⁺ (hydrolysis)", "ωB97M-V": 66.6, "PBE0-D3(BJ)": 50.5, "r²SCAN-D4": 49.8, "LC-ωPBE-D3(BJ)": 51.1, "ωB97M-V in C-PCM": 75.8}, {"member": "HF", "ωB97M-V": 50.1, "PBE0-D3(BJ)": 37.5, "r²SCAN-D4": 33.4, "LC-ωPBE-D3(BJ)": 35.7, "ωB97M-V in C-PCM": 59.3}, {"member": "H₃PO₄", "ωB97M-V": 43.7, "PBE0-D3(BJ)": 39.2, "r²SCAN-D4": 35.4, "LC-ωPBE-D3(BJ)": 40.9, "ωB97M-V in C-PCM": 55.3}, {"member": "HCl", "ωB97M-V": 42.4, "ωB97M-V in C-PCM": 47.4}, {"member": "HBr", "ωB97M-V": 38.7, "ωB97M-V in C-PCM": 45.2}, {"member": "H₂O₂, as an oxidant", "ωB97M-V": 106.3, "PBE0-D3(BJ)": 76.1, "r²SCAN-D4": 43.2, "LC-ωPBE-D3(BJ)": 120.0, "ωB97M-V in C-PCM": 101.0}, {"member": "Br₂, as an oxidant", "ωB97M-V": 9.4, "PBE0-D3(BJ)": 4.8, "r²SCAN-D4": 11.0, "LC-ωPBE-D3(BJ)": 0.9, "ωB97M-V in C-PCM": 2.7}]}, {"quantity": "the free energy of the whole reaction with the neutral reagent, between separate molecules with no explicit water at 25 °C, in kJ/mol", "methods_and_checks": ["Each cluster is a free molecule, whose name gives the bond that breaks after a dash, or as atoms 1 and 2 of its SMILES, and one step's rate isn't a film's etch rate. The functionals' values are def2-TZVPD single points by PySCF 2.15.1, in SMD water unless another continuum is named, on B3LYP-D4's structures, which a learned potential proposed, and with B3LYP-D4's vibrations. Any CCSD(T) is Psi4 1.11's DLPNO, with MP2's correction to the basis limit and ωB97M-V's solvation. The separate reactants are the cluster alone, and the etchant with its waters, each at 1 mol/L but for water, which is pure.", "Against eight measured equilibria, ωB97M-V's net reactions are 28 kJ/mol (109%) too favourable for the four in which HF replaces a borate's OH, and 6 (47%) off on average for the rest.", {"for": ["HF"], "about": "Against the NBS tables (Wagman et al., J. Phys. Chem. Ref. Data 11, Suppl. 2, 1982), ωB97M-V in SMD hydrates a lone HF 14 kJ/mol (43%) too weakly, and a water 4 kJ/mol (16%) too strongly, which by itself makes the side with HF too high."}], "members": [{"member": "water", "ωB97M-V": 2.8, "PBE0-D3(BJ)": 12.9, "r²SCAN-D4": 1.2, "LC-ωPBE-D3(BJ)": 1.4, "CCSD(T)": 4.1, "ωB97M-V in C-PCM": 1.1}, {"member": "HF", "ωB97M-V": -31.0, "PBE0-D3(BJ)": -19.8, "r²SCAN-D4": -34.3, "LC-ωPBE-D3(BJ)": -33.2, "CCSD(T)": -26.1, "ωB97M-V in C-PCM": -29.4}, {"member": "H₃PO₄", "ωB97M-V": -26.1, "PBE0-D3(BJ)": -19.3, "r²SCAN-D4": -28.8, "LC-ωPBE-D3(BJ)": -30.9, "CCSD(T)": -23.7, "ωB97M-V in C-PCM": -32.0}, {"member": "HCl", "ωB97M-V": -54.8, "PBE0-D3(BJ)": -48.7, "r²SCAN-D4": -55.1, "LC-ωPBE-D3(BJ)": -55.5, "CCSD(T)": -51.9, "ωB97M-V in C-PCM": -52.5}, {"member": "HBr", "ωB97M-V": -60.6, "PBE0-D3(BJ)": -56.0, "r²SCAN-D4": -60.5, "LC-ωPBE-D3(BJ)": -61.6, "CCSD(T)": -58.2, "ωB97M-V in C-PCM": -58.4}, {"member": "H₂O₂, as an oxidant", "note": "The form of [OH2]->[Ga]([Cl])([Cl])[O][AsH2] that is used has OH(As)(Ga) and OH(Ga) in place of the named form's O(As)(Ga) and OH₂(Ga), since none was found that is clearly lower by ωB97M-V.", "ωB97M-V": -313.2, "PBE0-D3(BJ)": -294.5, "r²SCAN-D4": -302.0, "LC-ωPBE-D3(BJ)": -313.8, "CCSD(T)": -319.6, "ωB97M-V in C-PCM": -297.3}, {"member": "Br₂, as an oxidant", "ωB97M-V": -205.1, "PBE0-D3(BJ)": -199.2, "r²SCAN-D4": -203.6, "LC-ωPBE-D3(BJ)": -206.9, "CCSD(T)": -200.1, "ωB97M-V in C-PCM": -194.5}], "agreement": {"margin": 4.0, "all methods": {"on_each_member's_sign": {"agree": 6, "disagree": 0, "too_close_to_tell": 1}, "on_each_pair's_order": {"agree": 20, "disagree": 0, "too_close_to_tell": 1}}, "PBE0-D3(BJ) against ωB97M-V": {"on_each_member's_sign": {"agree": 6, "disagree": 0, "too_close_to_tell": 1}, "on_each_pair's_order": {"agree": 20, "disagree": 0, "too_close_to_tell": 1}, "mean_difference": 9.06, "mean_absolute_difference_as_percent_of_the_mean_size": 9.1, "mean_absolute_difference_in_changes_between_members_as_percent_of_their_mean_size": 4.3}, "r²SCAN-D4 against ωB97M-V": {"on_each_member's_sign": {"agree": 6, "disagree": 0, "too_close_to_tell": 1}, "on_each_pair's_order": {"agree": 21, "disagree": 0}, "mean_difference": 0.7, "mean_absolute_difference_as_percent_of_the_mean_size": 3.0, "mean_absolute_difference_in_changes_between_members_as_percent_of_their_mean_size": 4.0}, "LC-ωPBE-D3(BJ) against ωB97M-V": {"on_each_member's_sign": {"agree": 6, "disagree": 0, "too_close_to_tell": 1}, "on_each_pair's_order": {"agree": 20, "disagree": 0, "too_close_to_tell": 1}, "mean_difference": -1.79, "mean_absolute_difference_as_percent_of_the_mean_size": 1.8, "mean_absolute_difference_in_changes_between_members_as_percent_of_their_mean_size": 1.2}, "CCSD(T) against ωB97M-V": {"on_each_member's_sign": {"agree": 6, "disagree": 0, "too_close_to_tell": 1}, "on_each_pair's_order": {"agree": 20, "disagree": 0, "too_close_to_tell": 1}, "mean_difference": 1.79, "mean_absolute_difference_as_percent_of_the_mean_size": 3.6, "mean_absolute_difference_in_changes_between_members_as_percent_of_their_mean_size": 3.1}, "ωB97M-V in C-PCM against ωB97M-V": {"on_each_member's_sign": {"agree": 6, "disagree": 0, "too_close_to_tell": 1}, "on_each_pair's_order": {"agree": 20, "disagree": 0, "too_close_to_tell": 1}, "mean_difference": 3.57, "mean_absolute_difference_as_percent_of_the_mean_size": 5.8, "mean_absolute_difference_in_changes_between_members_as_percent_of_their_mean_size": 6.8}}}]}